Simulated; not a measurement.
{"formula": "Ca3Se2S", "space_group": "P-3m1", "property": "electric field gradients and quadrupole couplings", "method": {"name": "r²SCAN+rVV10", "program": "dft", "known_error": "In our tests on 74 crystals, 83 quadrupole couplings of various elements lay typically 10% from the measured ones, and within 25% four times in five, though small ones can be far off."}, "notes": ["The gradients are for atoms at rest. Vzz is the tensor's principal value of largest size. A coupling is the size of eQVzz/h, for the isotope's tabulated quadrupole moment Q (Stone, IAEA, INDC(NDS)-0833, 2021). A site's number counts its element's sites in the structure's order.", "The remaining notes are on the crystal's structure and ground state.", "The gap in r²SCAN+rVV10 is typically 20 to 30% too narrow, by our tests."], "values": {"sites": {"Ca1": {"Vzz_1e21_V_per_m2": -0.179, "asymmetry": 0.0, "isotope": "43Ca", "quadrupole_coupling_size_MHz": 0.177, "highest_NQR_line_MHz": 0.038}, "Ca2": {"Vzz_1e21_V_per_m2": 0.119, "asymmetry": 0.0, "isotope": "43Ca", "quadrupole_coupling_size_MHz": 0.117, "highest_NQR_line_MHz": 0.025}, "Se": {"Vzz_1e21_V_per_m2": 1.02, "asymmetry": 0.0}, "S": {"Vzz_1e21_V_per_m2": -0.87, "asymmetry": 0.0, "Vzz_axis": "along c", "isotope": "33S", "quadrupole_coupling_size_MHz": 1.46, "highest_NQR_line_MHz": 0.731}}}, "structure": {"cell": {"a": 4.122, "c": 10.1}, "sites": [["Ca", "1a", 0, 0, 0], ["Ca", "2d", "1/3", "2/3", 0.341], ["Se", "2d", "1/3", "2/3", 0.8296], ["S", "1b", 0, 0, 0.5]], "relaxed_in": "r²SCAN+rVV10", "starting_structure": "a calculated one from the Open Quantum Materials Database"}, "ground_state": {"method": "r²SCAN+rVV10", "program": "dft", "energy_above_hull_meV_per_atom": 6, "magnetic_order": "none"}, "notes_on_the_results": {"notes": ["By Löwdin's projections, S's p orbital along the axis of Vzz holds 1.67 electrons, and the two across it 1.66 each on average. These counts move charge from anions to cations, so they compare only between sites with like neighbours, and to about 0.03 electron. In our tests an imbalance of under 0.2 electron followed the gradient poorly."]}, "run_times": {"this_property": ["r²SCAN+rVV10 single point with electric field gradients (6 atoms, 243 k-points): 9 s on 4 vCPUs (AMD EPYC).", "r²SCAN+rVV10 single point (6 atoms, 243 k-points): 10 s on 4 vCPUs (AMD EPYC).", "Together these used 76 vCPU-seconds."]}}